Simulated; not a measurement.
{"formula": "AgAl2O(BO3)2", "space_group": "C2", "property": "effective masses", "method": {"name": "r²SCAN without spin–orbit coupling or phonons, as the bare bands' conductivity masses, averaged over each edge's carriers at 300 K", "program": "The DFT code and BoltzTraP2 26.3.1"}, "notes": ["A carrier's mass is the harmonic mean over directions.", "The distance to the next band is the least at one k-point, among the states within 0.1 eV of the edge.", "A density-of-states mass is that of one band with both spins which would hold as many carriers.", "The moments are held in their order, which a real crystal may have lost at 300 K. Another order, even of nearly the same energy, can halve or double a heavy mass.", "Coordinates of k are in the reciprocal axes of the conventional cell.", "The remaining notes are on the crystal's structure and ground state.", "r²SCAN can choose the wrong magnetic order, or give one to a crystal that really has none."], "caution": "Some of these results are doubtful; see the notes after them.", "values": {"electron_mass_mₑ": 7.1, "electron_masses_by_direction_mₑ": {"at 6° from c": 4.9, "along b": 6.0, "at 6° from the normal to the bc plane": 21}, "electron_density_of_states_mass_mₑ": 9.0, "effective_density_of_conduction_states_at_300_K_per_cm3": 6.8e+20, "conduction_bottom_at": "near k = (0.97, 0.12, −0.53)", "distance_to_the_next_conduction_band_of_its_spin_eV": 4.57, "distance_to_the_conduction_bottom_of_the_other_spin_eV": 4.08, "hole_mass_mₑ": 4.4, "hole_masses_by_direction_mₑ": {"at 4° from the normal to the ab plane": 2.7, "along b": 6.2, "at 4° from a": 6.3}, "hole_density_of_states_mass_mₑ": 4.5, "effective_density_of_valence_states_at_300_K_per_cm3": 2.4e+20, "valence_top_at": "Γ", "distance_to_the_next_valence_band_of_its_spin_eV": 0.06, "distance_to_the_valence_top_of_the_other_spin_eV": 0.01}, "structure": {"cell": {"a": 8.294, "b": 4.771, "c": 8.281, "beta": 110.64}, "sites": [["Ag", "2a", 0, 0, 0], ["Al", "4c", 0.0872, 0.4629, 0.7163], ["B", "4c", 0.2166, 0.4628, 0.1941], ["O", "2b", 0, 0.4533, 0.5], ["O", "4c", 0.0621, 0.3411, 0.1863], ["O", "4c", 0.1502, 0.7986, 0.806], ["O", "4c", 0.2261, 0.7488, 0.1949]], "relaxed_in": "r²SCAN", "starting_structure": "a calculated one from the Open Quantum Materials Database"}, "ground_state": {"method": "r²SCAN", "program": "dft", "energy_above_hull_meV_per_atom": 108, "magnetic_order": "ferromagnetic", "kind_of_order_is_decided_in_this_method": false}, "notes_on_the_results": {"notes": ["HSE06 puts the conduction bottom at zone-boundary point k = (1, 0, −0.5), so the electrons' masses may differ from these.", "The gap of these bands, 0.61 eV, is well under HSE06's, 1.72, so their edges may be other states than the real ones, or have other shapes.", "The remaining notes are on the crystal's structure and ground state.", "The crystal's relaxation began in space group R32 with 12 atoms in the primitive cell, and didn't keep that symmetry.", "The magnetic order is undecided, since the lowest states are too close to rank with confidence.", "Without a U, the gap in r²SCAN of a compound with moments on an open d shell can be several times too narrow."], "on_the_method": {"known_error": "We have no test on magnets or on bands as narrow as its electrons' and holes', whose masses depend strongly on the functional, and whose real carriers often hop as small polarons."}}, "run_times": {"this_property": ["r²SCAN single point with band energies, 5 runs (12 atoms, 240 k-points, spin-polarised): from 11 s (bands at 1 k-point) to 39 s (bands at 320 k-points) on 16 vCPUs (AMD EPYC), summing to 2.2 min.", "BoltzTraP2, band interpolation and Boltzmann transport (12 atoms, 8 bands, 360 irreducible k-points): 5 s on 4 vCPUs (AMD EPYC).", "Together these used 35 vCPU-minutes."]}}